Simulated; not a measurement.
{"formula": "SbSe", "space_group": "C2/m", "property": "plasma frequency and Fermi velocity", "method": {"name": "r²SCAN+rVV10", "program": "The DFT code and BoltzTraP2 26.3.1", "known_error": "In our tests on 28 metals, its plasma frequencies missed the measured ones by 13% in the median and were mostly too high, most of all in the magnets Fe and FeSn, at 1.7 and 2.6 times the measured."}, "caution": "Some of these results are doubtful; see the notes after them.", "structure": {"cell": {"a": 14.221, "b": 3.942, "c": 4.248, "beta": 97.05}, "sites": [["Sb", "4i", 0.1016, 0, 0.1062], ["Se", "4i", 0.3615, 0, 0.2785]], "relaxed_in": "r²SCAN+rVV10", "starting_structure": "a calculated one from the Alexandria database"}, "values": {"plasma_frequency_eV": null, "rms_fermi_velocity_1e5_m_per_s": null, "resistivity_times_mean_free_path_1e-16_ohm_m2": null}, "ground_state": {"method": "r²SCAN+rVV10", "program": "dft", "energy_above_hull_meV_per_atom": 90, "magnetic_order": "none"}, "notes_on_the_results": {"notes": ["The sums over the Fermi surface are at 300 K, without spin–orbit coupling. The plasma frequency is Drude's, unscreened. All electrons are taken to have one mean free path λ, which isn't calculated. Correlations that make electrons heavier are left out. The figures below failed a check, so they are only a guide, and aren't given as values.", "The plasma frequency is 1.57 eV along b, 0.91 at 11° from a and 0.80 at 11° from the normal to the ab plane, with a root mean square of 1.14. The root-mean-square velocity is 4.51 × 10⁵ m/s. On their own k-mesh, these sums have 0.072 states per eV and atom at the Fermi level.", "The resistivity times λ is 110 × 10⁻¹⁶ Ω m² along b, 243 at 8° from [10−1] and 307 at 24° from the normal to the ab plane, with a harmonic mean of 182.", "These figures aren't quite converged: between the two densest k-meshes that were used, the lowest, the middle and the highest plasma frequency differ by 0.02, 0.01 and 0.11 eV, and their root mean square by 5%.", "These figures fail our check of the slopes at some points, where the interpolated ones are about 6% too shallow.", "The remaining notes are on the crystal's structure and ground state.", "Another structure of this formula, one built by analogy with a form of BiSe, in space group P-3m1, whose strongest bonds, judged by their lengths, form layers, lies 68 meV per atom below the crystal."]}, "run_times": {"this_property": ["r²SCAN+rVV10 single point with band energies, 12 runs (4 atoms, 405 k-points): from 7 s (bands at 189 k-points) to 32 s (bands at 3,360 k-points) on 16 vCPUs (AMD EPYC), summing to 2.6 min.", "BoltzTraP2, band interpolation and Boltzmann transport, 3 runs (4 atoms, 3 bands): from 4 s (189 irreducible k-points) to 9 s (1,256 irreducible k-points) on 4 vCPUs (AMD EPYC), summing to 17 s.", "BoltzTraP2, band interpolation and Boltzmann transport, 2 runs (4 atoms, 3 bands): 27 s (3,473 irreducible k-points) and 4.8 min (10,081 irreducible k-points) on 32 vCPUs (AMD EPYC).", "Together these used 3.5 vCPU-hours."]}}